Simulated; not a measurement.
{"formula": "YScSi4CN6", "space_group": "P6_3mc", "property": "second-order optical susceptibility", "method": {"name": "r²SCAN perturbation theory to third order, for the electrons at low frequency with the ions held", "program": "The DFT code, with our own scripts for the figures over directions", "known_error": "In our tests on 17 crystals with gaps over 1.5 eV in r²SCAN, a main entry was typically 15% from the one measured with infrared light and at worst 3 times it, in NaNO₂, and small entries were far rougher."}, "notes": ["The response has local fields but no excitons, and keeps r²SCAN's own gap, which is about 2.7 eV on its k-mesh, though a mesh can miss the band edges.", "d is half of χ⁽²⁾, in Voigt's notation with x along a and z along c. Symmetry, and Kleinman's at low frequency, gives the entries that aren't listed, and all change sign in the inverted crystal.", "A powder's d is Kurtz and Perry's root mean square over orientations, which ignores phase matching. The largest d is a size, without its sign.", "Miller's ratio is the powder's d over the cube of the mean linear susceptibility.", "The remaining notes are on the crystal's structure and ground state.", "The gap in r²SCAN is typically 20 to 30% too narrow, by our tests."], "caution": "Some of these results are doubtful; see the notes after them.", "values": {"powder_d_pm_per_V": 4.38, "largest_d_with_pump_and_harmonic_polarised_alike_pm_per_V": 10.4, "light_polarised_for_that_d": "along c", "d_pm_per_V": {"d33": -10.4, "d31": 2.47}, "refractive_indices_for_light_polarised": {"across c": 2.395, "along c": 2.324}, "miller_ratio_pm_per_V": 0.044}, "structure": {"cell": {"a": 5.858, "c": 9.842}, "sites": [["Y", "2b", "1/3", "2/3", 0], ["Sc", "2b", "1/3", "2/3", 0.3353], ["Si", "2a", 0, 0, 0.3983], ["Si", "6c", 0.1692, 0.8308, 0.6388], ["C", "2a", 0, 0, 0.2106], ["N", "6c", 0.1587, 0.8413, 0.4619], ["N", "6c", 0.4979, 0.5021, 0.6849]], "relaxed_in": "r²SCAN", "starting_structure": "a calculated one from the Open Quantum Materials Database"}, "ground_state": {"method": "r²SCAN", "program": "dft", "energy_above_hull_meV_per_atom": 36, "magnetic_order": "none"}, "notes_on_the_results": {"notes": ["A vibration at Γ is imaginary, at 182i cm⁻¹, so in r²SCAN the crystal would distort, unless zero-point motion or heat holds it. The values are for the structure as it stands."]}, "run_times": {"this_property": ["r²SCAN DFPT Raman tensors and χ⁽²⁾ with their ground state (26 atoms, 48 k-points, 144-point k-mesh for the density and further k-points of its own for the field's response): 3.4 min on 16 vCPUs (Intel Xeon)."]}}